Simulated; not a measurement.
{"title": "Li dissolved in Rh", "series": ["Guests in Rh, on the host's site", "Li in elemental metals, on the host's site"], "method": "Plane-wave PAW DFT in our DFT code, in a neutral periodic cell of the ideal crystal, of fixed size, at 0 K, with no zero-point energy or spin–orbit coupling. The learned potential PET-OMat-S 1.0 proposed starting structures, and gives none of the values. r²SCAN relaxed them with quicker settings: a 2×2×2 k-mesh, a smearing of 0.2 eV, coarser grids, larger cores for a host's late metals, and plane waves that fade out around 390 eV. r²SCAN's energies are single points at those structures, on a 6×6×6 mesh (interpolated from a coarser one) with that cutoff at 450 eV and a search for lower electronic and magnetic states, and are extrapolated from a smearing of 0.1 eV to none. PBEsol, RPBE and optB86b-vdW gave single points on the coarse mesh, with spin only where r²SCAN has moments and with those structures stretched to each one's own lattice, and take r²SCAN's correction for the mesh.", "definitions": "A solution energy is that of putting one guest atom in the crystal, and is positive where that costs energy. The guest comes from body-centred cubic Li. A removed host atom joins the host. A relaxation volume is by how much the defect would swell a free crystal, from the cell's pressure. The strain energy is roughly what that swelling would take off the solution energy, and hasn't been taken off. A route's highest saddle includes the making of any vacancy, and so is its activation energy in equilibrium, along its easiest direction. Routes and sites that aren't listed aren't compared, and may be lower.", "known_errors": "These solution energies haven't been checked against measurements. In metals, solutes' activation energies by vacancies were on average 6% off the measured ones, and their differences 74%. That misses our mark for the differences. In tests, a final mesh 1.6 times as dense moved 9 solution energies by 0.03 eV on average (0.9% of their size, and 0.06 eV at most). Cells of twice the size moved 15 solution energies by 0.05 eV on average (1.4% of their size, and 0.19 eV at most). VASP in our DFT code's place moved 9 solution energies by 0.01 eV on average (0.3% of their size, and 0.03 eV at most).", "host": {"name": "Rh", "structure": "face-centred cubic", "space_group": "Fm-3m (225)", "r²SCAN lattice constants, Å": [3.801, 3.801, 3.801], "r²SCAN bulk modulus, GPa": 280, "supercell": "108 sites, at least 11.4 Å from their images"}, "sites": {"on the Rh site": {"solution energy, eV": {"r²SCAN": -0.17, "PBEsol": 0.03, "RPBE": -0.17, "optB86b-vdW": -0.06}, "agreement": "r²SCAN, PBEsol, RPBE and optB86b-vdW put it from -0.17 to 0.03 eV, a spread of 118% of r²SCAN's value, and differ on its sign.", "in r²SCAN": {"guest's nearest atoms' distances, Å": {"Rh": [2.67, 2.67, 2.67, 2.67, 2.67, 2.67, 2.68, 2.68, 2.68, 2.68, 2.68, 2.68]}, "guest's Bader charge, e": 0.85, "guest's Bader volume, Å³": 2.9, "guest's moment, μB": 0.0, "relaxation volume, Å³": -1.9, "those distances in the perfect crystal, Å": {"Rh": [2.69, 2.69, 2.69, 2.69, 2.69, 2.69, 2.69, 2.69, 2.69, 2.69, 2.69, 2.69]}, "guest's distance from the site, Å": 0.0, "largest move of a host atom, Å": 0.02, "strain energy of the fixed cell, eV": 0.0, "atoms around the guest (x y z from it, Å)": "Rh 1.89 0.00 1.89; Rh 0.00 1.89 1.89; Rh 1.89 1.89 0.00; Rh 0.00 -1.89 1.89; Rh -1.89 0.00 1.89; Rh 1.89 -1.89 0.00; Rh 1.89 0.00 -1.89; Rh -1.89 1.89 0.00; Rh 0.00 1.89 -1.89; Rh -1.89 -1.89 0.00; Rh 0.00 -1.89 -1.89; Rh -1.89 0.00 -1.89"}}}, "compared": {"each route's highest saddle over the guest on its lowest site, eV": {"by vacancies": {"r²SCAN": 3.48, "PBEsol": 3.94, "RPBE": 3.24, "optB86b-vdW": 3.65}}}, "run_times": ["r²SCAN relaxation of the perfect supercell, in our DFT code (108 atoms): 53 s on 16 vCPUs (AMD EPYC).", "r²SCAN single points at the full cutoff, on the fine mesh with a search for lower electronic states, and on the coarse mesh, in our DFT code, 2 runs (108 atoms): 690 to 1,317 s each on 16 vCPUs (AMD EPYC).", "single points in PBEsol, RPBE, optB86b-vdW, in our DFT code, 2 runs (108 atoms): 174 to 346 s each on 8 vCPUs (AMD EPYC, Intel Xeon).", "relaxations of a reference crystal or molecule in each functional, in our DFT code, 4 runs (1 to 2 atoms): 6 to 16 s each on 8 vCPUs (AMD EPYC, Intel Xeon).", "a search for single sites' forms with the learned potential PET-OMat-S 1.0, which only proposes structures (108 atoms): 71 s on 4 vCPUs (AMD EPYC).", "r²SCAN relaxations of one site, in our DFT code (108 atoms): 99 s on 8 vCPUs (AMD EPYC)."]}